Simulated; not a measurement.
{"formula": "Ba2Pt4In3", "space_group": "Cmce", "property": "Bader charges", "method": {"name": "r²SCAN, with Bader's analysis of the density", "program": "our DFT code", "known_error": "In our tests on over 100 crystals, our DFT code's and VASP's mean charges of an element differed by 0.01 e in the median, and by about 0.3 e at most, in perchlorates, where our DFT code's match a calculation with all the electrons."}, "notes": ["Sites are numbered by element in the order of the structure's list, and are given only where an element's atoms differ by 0.05 e or more.", "A Bader charge is not an oxidation state: in a salt it's usually smaller, and in an alloy it also counts how the atoms share the space.", "Our own script averages the atoms' charges, and gives any maximum of the density on a bond between two like atoms of a non-metal or metalloid to those atoms.", "Electrons between the atoms, as in an electride, count as an atom's unless the density has a maximum there.", "The values leave out spin–orbit coupling."], "values": {"mean_charges_e": {"Ba": 1.24, "Pt": -1.03, "In": 0.55}, "charges_of_unlike_sites_e": {"Pt1": -0.94, "Pt2": -1.13, "In1": 0.51, "In2": 0.57}, "mean_basin_volumes_Å3": {"Ba": 23.9, "Pt": 25.3, "In": 19.0}}, "structure": {"cell": {"a": 6.246, "b": 17.099, "c": 7.714}, "sites": [["Ba", "8f", 0, 0.1012, 0.4125], ["Pt", "8e", 0.25, 0.4283, 0.25], ["Pt", "8f", 0, 0.1749, 0.0163], ["In", "4a", 0, 0, 0], ["In", "8e", 0.25, 0.2659, 0.25]], "relaxed_in": "r²SCAN", "starting_structure": "a calculated one from the Alexandria database"}, "ground_state": {"method": "r²SCAN", "program": "our DFT code", "energy_above_hull_meV_per_atom": 64, "magnetic_order": "none"}, "run_times": {"this_property": ["Our DFT code, r²SCAN single point with Bader charges (18 atoms, 216 k-points): 32 s on 16 vCPUs (Intel Xeon)."]}}